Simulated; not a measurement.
{"formula": "(N2H5)(H2PO4)", "space_group": "P2_12_12_1", "property": "electric field gradients and quadrupole couplings", "method": {"name": "r²SCAN+rVV10", "program": "dft", "known_error": "In our tests on 74 crystals, 83 quadrupole couplings of various elements lay typically 10% from the measured ones, and within 25% four times in five, though small ones can be far off."}, "notes": ["The gradients are for atoms at rest. Vzz is the tensor's principal value of largest size. A coupling is the size of eQVzz/h, for the isotope's tabulated quadrupole moment Q (Stone, IAEA, INDC(NDS)-0833, 2021). A site's number counts its element's sites in the structure's order.", "Our tests had no ²H, and no ¹⁴N in a molecule. Where water or a CH₃, NH₃ or NH₄ group turns, a measured coupling is an average, and can be far smaller.", "The remaining notes are on the crystal's structure and ground state.", "In a crystal of molecules, the gap in r²SCAN+rVV10 was typically 35 to 45% narrower than by G₀W₀ in our tests."], "caution": "Some of these results are doubtful; see the notes after them.", "structure": {"cell": {"a": 5.577, "b": 7.738, "c": 10.419}, "sites": [["P", "4a", 0.0927, 0.1845, 0.1512], ["O", "4a", 0.1378, 0.0761, 0.2758], ["O", "4a", 0.1904, 0.6885, 0.3598], ["O", "4a", 0.1897, 0.3653, 0.1732], ["O", "4a", 0.2017, 0.0962, 0.0349], ["N", "4a", 0.0488, 0.6503, 0.9068], ["N", "4a", 0.0943, 0.3058, 0.5953], ["H", "4a", 0.0054, 0.9871, 0.2962], ["H", "4a", 0.02, 0.9077, 0.917], ["H", "4a", 0.0635, 0.0468, 0.5722], ["H", "4a", 0.1375, 0.6304, 0.8204], ["H", "4a", 0.1637, 0.3159, 0.6856], ["H", "4a", 0.1798, 0.6631, 0.9798], ["H", "4a", 0.2452, 0.7739, 0.429]], "relaxed_in": "r²SCAN+rVV10", "starting_structure": "a measured one from the Crystallography Open Database"}, "values": {"sites": {"P": {"Vzz_1e21_V_per_m2": -3.38, "asymmetry": 0.98}, "O1": {"Vzz_1e21_V_per_m2": 10.8, "asymmetry": 0.79, "isotope": "17O", "quadrupole_coupling_size_MHz": 6.67, "highest_NQR_line_MHz": 1.83}, "O2": {"Vzz_1e21_V_per_m2": 10.5, "asymmetry": 0.98, "isotope": "17O", "quadrupole_coupling_size_MHz": 6.48, "highest_NQR_line_MHz": 1.72}, "O3": {"Vzz_1e21_V_per_m2": 7.8, "asymmetry": 0.43, "isotope": "17O", "quadrupole_coupling_size_MHz": 4.83, "highest_NQR_line_MHz": 1.4}, "O4": {"Vzz_1e21_V_per_m2": 7.73, "asymmetry": 0.38, "isotope": "17O", "quadrupole_coupling_size_MHz": 4.79, "highest_NQR_line_MHz": 1.4}, "N1": {"Vzz_1e21_V_per_m2": 6.64, "asymmetry": 0.16, "Vzz_axis": "towards a neighbouring N", "isotope": "14N", "quadrupole_coupling_size_MHz": 3.28, "highest_NQR_line_MHz": 2.59}, "N2": {"Vzz_1e21_V_per_m2": 11.1, "asymmetry": 0.96, "Vzz_axis": "towards a neighbouring N", "isotope": "14N", "quadrupole_coupling_size_MHz": 5.47, "highest_NQR_line_MHz": 5.42}, "H1": {"Vzz_1e21_V_per_m2": 1.9, "asymmetry": 0.15, "isotope": "2H", "quadrupole_coupling_size_MHz": 0.131, "highest_NQR_line_MHz": 0.103}, "H2": {"Vzz_1e21_V_per_m2": 3.19, "asymmetry": 0.18, "isotope": "2H", "quadrupole_coupling_size_MHz": 0.22, "highest_NQR_line_MHz": 0.175}, "H3": {"Vzz_1e21_V_per_m2": 2.41, "asymmetry": 0.07, "isotope": "2H", "quadrupole_coupling_size_MHz": 0.167, "highest_NQR_line_MHz": 0.128}, "H4": {"Vzz_1e21_V_per_m2": 2.47, "asymmetry": 0.08, "isotope": "2H", "quadrupole_coupling_size_MHz": 0.171, "highest_NQR_line_MHz": 0.131}, "H5": {"Vzz_1e21_V_per_m2": 3.15, "asymmetry": 0.16, "isotope": "2H", "quadrupole_coupling_size_MHz": 0.218, "highest_NQR_line_MHz": 0.172}, "H6": {"Vzz_1e21_V_per_m2": 1.87, "asymmetry": 0.1, "isotope": "2H", "quadrupole_coupling_size_MHz": 0.129, "highest_NQR_line_MHz": 0.1}, "H7": {"Vzz_1e21_V_per_m2": 2.07, "asymmetry": 0.14, "isotope": "2H", "quadrupole_coupling_size_MHz": 0.143, "highest_NQR_line_MHz": 0.112}}}, "ground_state": {"method": "r²SCAN+rVV10", "program": "dft", "energy_above_hull_meV_per_atom": 106, "magnetic_order": "none"}, "notes_on_the_results": {"notes": ["By Löwdin's projections, N1's p orbital along the axis of Vzz holds 1.11 electrons, and the two across it 1.43 each on average; N2's p orbital along the axis of Vzz holds 1.00 electrons, and the two across it 1.54 each on average. These counts move charge from anions to cations, so they compare only between sites with like neighbours, and to about 0.03 electron. In our tests such counts followed large changes of a gradient, but not always those of about 10%.", "Where the asymmetry is near 1, Vzz's sign and axis say little."]}, "run_times": {"this_property": ["r²SCAN+rVV10 single point with electric field gradients (56 atoms, 90 k-points): 35 s on 16 vCPUs (Intel Xeon).", "r²SCAN+rVV10 single point (56 atoms, 90 k-points): 31 s on 16 vCPUs (Intel Xeon).", "Together these used 18 vCPU-minutes."]}}